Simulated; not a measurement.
{"formula": "SiO2", "space_group": "P2_1/c", "property": "Seebeck coefficient against doping and temperature", "of": {"carriers": "holes"}, "method": {"name": "Boltzmann equation at a constant relaxation time, on r²SCAN's bands with spin–orbit coupling", "program": "The DFT code and BoltzTraP2 26.3.1", "known_error": "In our only tests with gaps over 1 eV in r²SCAN, on three oxides and TiCoSb, whose gaps reach 2.2 eV, it fell short of all 14 measured coefficients, typically by a third."}, "notes": ["BoltzTraP2 interpolated the bands from 126 k-points that symmetry leaves distinct, and misses further points near the edges by about 1 meV.", "Each mass is that of one parabolic band with as many holes and the same conductivity or Seebeck coefficient.", "The values without an axis are for grains of all orientations side by side. In so low a symmetry the axes are the conductivity's principal ones, which are found anew at each doping and temperature.", "While one sign of carrier conducts, the coefficient depends on how the relaxation time changes with energy, and not on its length. The second set of values has scattering in proportion to the density of states, which in doped crystals missed measurements by more, nearly always falling short, and sometimes had the wrong sign.", "Doping only moves the Fermi level in the static crystal's bands, which is crude at 10²¹ per cm³. Phonon drag and polarons are left out, and whether the crystal can be so doped or so heated isn't calculated.", "The remaining notes are on the crystal's structure and ground state.", "The gap in r²SCAN is typically 20 to 30% too narrow, by our tests."], "caution": "Some of these results are doubtful; see the notes after them.", "structure": {"cell": {"a": 8.524, "b": 4.939, "c": 9.796, "beta": 124.09}, "sites": [["Si", "4e", 0.1241, 0.107, 0.2876], ["Si", "4e", 0.374, 0.2414, 0.6628], ["O", "4e", 0.057, 0.7041, 0.768], ["O", "4e", 0.1988, 0.1602, 0.1708], ["O", "4e", 0.2959, 0.164, 0.4754], ["O", "4e", 0.4723, 0.5197, 0.2796]], "relaxed_in": "r²SCAN", "starting_structure": "a calculated one from the Materials Project"}, "values": {"net_doping_per_cm3": [1e+18, 1e+19, 1e+20, 1e+21], "seebeck_coefficient_microvolt_per_K": {"300 K": [652, 454, 263, 116], "600 K": [766, 568, 371, 189], "900 K": [817, 618, 421, 228]}, "seebeck_coefficient_with_scattering_by_density_of_states_microvolt_per_K": {"300 K": [577, 380, 189, 38], "600 K": [682, 484, 288, 113], "900 K": [748, 549, 352, 166]}, "seebeck_coefficient_by_axis_microvolt_per_K": {"best conducting": {"300 K": [663, 465, 274, 126], "600 K": [773, 575, 378, 192], "900 K": [816, 618, 420, 225]}, "second": {"300 K": [645, 448, 257, 110], "600 K": [760, 562, 366, 185], "900 K": [817, 619, 421, 230]}, "third": {"300 K": [644, 446, 254, 105], "600 K": [760, 562, 366, 188], "900 K": [816, 618, 420, 229]}}, "conductivity_over_relaxation_time_1e18_per_ohm_m_s": {"300 K": [0.0076, 0.076, 0.74, 6.0], "600 K": [0.0056, 0.056, 0.55, 4.9], "900 K": [0.0044, 0.044, 0.43, 4.0]}, "conductivity_over_relaxation_time_by_axis_1e18_per_ohm_m_s": {"best conducting": {"300 K": [0.0091, 0.091, 0.9, 7.9], "600 K": [0.0073, 0.072, 0.72, 6.6], "900 K": [0.0058, 0.058, 0.57, 5.4]}, "second": {"300 K": [0.0085, 0.084, 0.81, 6.3], "600 K": [0.0059, 0.059, 0.58, 5.0], "900 K": [0.0045, 0.045, 0.45, 4.1]}, "third": {"300 K": [0.0053, 0.053, 0.51, 3.7], "600 K": [0.0036, 0.036, 0.35, 3.1], "900 K": [0.0028, 0.028, 0.28, 2.6]}}, "fermi_level_below_the_valence_band_top_eV": {"300 K": [-0.13, -0.07, -0.01, 0.08], "600 K": [-0.33, -0.21, -0.09, 0.04], "900 K": [-0.56, -0.38, -0.2, -0.01]}, "conductivity_mass_in_electron_masses": {"300 K": [3.7, 3.7, 3.8, 4.7], "600 K": [5.1, 5.1, 5.1, 5.7], "900 K": [6.5, 6.5, 6.5, 7.0]}, "seebeck_mass_in_electron_masses": {"300 K": [3.4, 3.4, 3.5, 4.3], "600 K": [4.1, 4.1, 4.2, 4.4], "900 K": [4.1, 4.1, 4.1, 4.0]}, "highest_power_factor_over_relaxation_time_1e10_W_per_m_K2_s": {"300 K": 8.1, "600 K": 18, "900 K": 21}, "doping_at_that_power_factor_per_cm3": {"300 K": 1e+21, "600 K": 1e+21, "900 K": 1e+21}, "seebeck_coefficient_at_that_power_factor_microvolt_per_K": {"300 K": 116, "600 K": 189, "900 K": 228}, "gap_of_these_bands_eV": 6.33}, "ground_state": {"method": "r²SCAN", "program": "dft", "energy_above_hull_meV_per_atom": 8, "magnetic_order": "none"}, "notes_on_the_results": {"notes": ["The bands have a gap of 6.33 eV, against a gap of 6.33 eV without spin–orbit coupling.", "Within 0.3 eV of their top, the valence bands have maxima at Γ (one valley), at the zone-boundary point k = (0.5, 0, −0.5) (one valley, 0.10 eV lower), at Γ (one valley, 0.14 eV lower), at the zone-boundary point k = (0.5, 0.5, 0) (one valley, 0.16 eV lower) and further off at other points. Here k is in the reciprocal axes of the conventional cell. Valleys with a barrier of under 15 meV between them count as one.", "The highest power factor is sought among the dopings of 10¹⁷ to 10²¹ per cm³ that give the coefficient the carriers' own sign, and leave the Fermi level within 0.5 eV of the gap. At 300, 600 and 900 K it is still rising at one of those limits.", "The remaining notes are on the crystal's structure and ground state.", "The crystal lies 8 meV per atom above another structure of this formula, a measured one (COD 9005017) in space group P3_221."]}, "run_times": {"this_property": ["r²SCAN+SOC single point with band energies, 3 runs (24 atoms, 32 k-points): from 27 s (bands at 41 k-points) to 35 s (bands at 66 k-points) on 16 vCPUs (AMD EPYC), summing to 90 s.", "BoltzTraP2, band interpolation and Boltzmann transport (24 atoms, 13 bands, 126 irreducible k-points): 4 s on 4 vCPUs (AMD EPYC).", "BoltzTraP2, band interpolation and search for valleys (24 atoms, 13 bands, 126 irreducible k-points): 2 s on 4 vCPUs (AMD EPYC).", "Together these used 24 vCPU-minutes."]}}